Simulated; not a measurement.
{"formula": "TmBi2O4Br", "space_group": "P4/mmm", "property": "lattice thermal conductivity", "of": {"temperature_K": 300}, "method": {"name": "the phonons' Boltzmann equation with three-phonon, four-phonon and isotope scattering, and wave-like tunnelling between branches, on forces from r²SCAN", "program": "Our DFT code, phono3py 4.13 and FourPhonon 1.3, with our own scripts for the force constants", "known_error": "In our test of r²SCAN near 300 K on 44 crystals that are bonded in three dimensions, it lay typically 13% above single crystals' measured values and 50% above polycrystals', and one in ten was off by a factor of 2."}, "notes": ["The conductivity is a mean over directions, for the perfect lattice as it is at 0 K, whether or not that survives to this temperature.", "The force constants were fitted to the forces in 90 randomly displaced supercells, with Born charges found by perturbation theory in our DFT code with r²SCAN.", "The strongest bonds set the cubic forces' share, which says little of a loosely held atom.", "The carriers' medians are weighted by the heat that each mode carries, and that of the free path needn't be the product of the other two. These medians follow whichever modes still carry the heat, so more scattering can raise them.", "The carriers' speed along a direction is only its part that way, and the figures that name no direction are of the mean.", "Branches are counted from the lowest at each wavevector.", "The phonons' mesh has 1,125 wavevectors, and a listed mode's share of the heat is that of all its equivalent wavevectors together. The modes nearest Γ also stand for the longer waves that the mesh misses, so their shares, and those of the lowest frequencies, depend on the mesh.", "Tunnelling between branches is in the conductivity, and is left out of the shares of the heat and of the medians.", "The grains' walls are taken to scatter every phonon. The values by axis within one grain have the bulk crystal's tunnelling.", "The 4f levels of Tm, which scatter phonons and hold heat in a real crystal, are left out.", "Wavevectors q are in the reciprocal axes of the conventional cell.", "The vibrations are calculated without spin–orbit coupling, which can shift them with such heavy atoms.", "Our tests of these vibrations against measurement had no crystal with a partly filled 4f shell in the core.", "The remaining notes are on the crystal's structure and ground state.", "Tm is calculated as trivalent, with its 4f electrons held in the core, so their moment and levels are left out. Its PAW file is pslibrary's, regenerated with an added f projector that was set by agreement with VASP.", "Tm's empty 4f level may really lie below the conduction band, and narrow the gap.", "The gap in r²SCAN is typically 20 to 30% too narrow, by our tests.", "With spin–orbit coupling a gap in r²SCAN is usually too narrow, so it needn't be nearer the real one than the gap without.", "The ground state's values with spin–orbit coupling are our DFT code's without it, plus the changes that VASP finds in r²SCAN, since our DFT code can't add it with our PAW files that hold 4f electrons in the core."], "caution": "Some of these results are doubtful; see the notes after them.", "values": {"conductivity_W_per_m_K": 6.4, "conductivity_by_axis_W_per_m_K": {"a": 8.9, "b": 8.9, "c": 1.4}, "isotopically_pure_conductivity_W_per_m_K": 6.4, "conductivity_in_100_nm_grains_W_per_m_K": 4.5, "conductivity_by_axis_within_one_100_nm_grain_W_per_m_K": {"a": 6.4, "b": 6.4, "c": 0.83}, "frequency_below_which_heat_is_carried_in_100_nm_grains_cm-1": {"50%": 71, "90%": 328}, "percent_of_heat_by_the_lowest_three_branches_in_100_nm_grains": 54, "lattice_thermal_diffusivity_mm2_per_s": 3.1, "isochoric_heat_capacity_MJ_per_m3_K": 2.07, "heat_carriers": {"median_free_path_nm": 33, "median_speed_km_per_s": 2.1, "median_lifetime_ps": 16, "percent_of_heat_capacity_that_carries_half_the_heat": 2.3}, "heat_carriers_along_the_best_direction": {"median_speed_km_per_s": 2.0, "median_lifetime_ps": 15, "percent_of_heat_capacity_that_carries_half_the_heat": 1.5}, "heat_carriers_along_the_worst_direction": {"median_speed_km_per_s": 1.2, "median_lifetime_ps": 35, "percent_of_heat_capacity_that_carries_half_the_heat": 0.16}, "frequency_below_which_heat_is_carried_cm-1": {"50%": 58, "90%": 294}, "percent_of_heat_by_frequency_cm-1": {"0 to 50": 46, "50 to 100": 33, "100 to 150": 8, "150 to 200": 1, "200 to 250": 1, "250 to 300": 3, "300 to 350": 5, "over 350": 5}, "percent_of_heat_by_branch": {"1": 17, "2": 27, "3": 21, "4": 4, "5": 4, "6": 3, "7 to 24": 24}, "modes_that_carry_the_most_heat": [{"branch": 2, "at": "q = (1/15, 0, 0)", "equivalent_wavevectors": 4, "frequency_cm-1": 18, "speed_km_per_s": 3.0, "lifetime_ps": 120, "percent_of_heat": 3.4}, {"branch": 3, "at": "q = (1/15, 0, 0)", "equivalent_wavevectors": 4, "frequency_cm-1": 26, "speed_km_per_s": 4.4, "lifetime_ps": 46, "percent_of_heat": 2.5}, {"branch": 3, "at": "q = (1/15, 1/15, 1/5)", "equivalent_wavevectors": 8, "frequency_cm-1": 42, "speed_km_per_s": 4.1, "lifetime_ps": 29, "percent_of_heat": 2.5}, {"branch": 1, "at": "q = (1/15, 0, 1/5)", "equivalent_wavevectors": 8, "frequency_cm-1": 20, "speed_km_per_s": 2.0, "lifetime_ps": 88, "percent_of_heat": 2.1}, {"branch": 2, "at": "q = (2/15, 1/15, 1/5)", "equivalent_wavevectors": 16, "frequency_cm-1": 33, "speed_km_per_s": 2.6, "lifetime_ps": 38, "percent_of_heat": 2.1}, {"branch": 3, "at": "q = (1/15, 1/15, 0)", "equivalent_wavevectors": 4, "frequency_cm-1": 40, "speed_km_per_s": 4.6, "lifetime_ps": 38, "percent_of_heat": 2.0}, {"branch": 3, "at": "q = (1/15, 0, 1/5)", "equivalent_wavevectors": 8, "frequency_cm-1": 31, "speed_km_per_s": 3.4, "lifetime_ps": 28, "percent_of_heat": 1.9}, {"branch": 3, "at": "q = (2/15, 1/15, 1/5)", "equivalent_wavevectors": 16, "frequency_cm-1": 59, "speed_km_per_s": 3.6, "lifetime_ps": 15, "percent_of_heat": 1.7}], "heat_capacity_weighted_anharmonic_linewidth_percent_of_frequency": 2.9, "cubic_forces_at_classical_thermal_displacements_percent_of_harmonic": 15, "four_phonon_percent_of_heat_carrying_phonons_scattering": 10, "tunnelling_percent_of_conductivity": 4}, "structure": {"cell": {"a": 3.848, "c": 9.235}, "sites": [["Tm", "1a", 0, 0, 0], ["Bi", "2h", 0.5, 0.5, 0.2661], ["O", "4i", 0, 0.5, 0.1452], ["Br", "1b", 0, 0, 0.5]], "relaxed_in": "r²SCAN", "starting_structure": "a measured one from the Crystallography Open Database"}, "ground_state": {"method": "r²SCAN", "program": "our DFT code", "energy_above_hull_meV_per_atom": 0, "magnetic_order_without_4f_moments": "none"}, "notes_on_the_results": {"notes": ["The conductivity would be 16% higher without four-phonon scattering, and unchanged in the relaxation-time approximation.", "Our own correction for the longest sound waves, which phono3py's mesh samples poorly, gives 7% of the conductivity.", "Tunnelling isn't calculated again for the mean values without four-phonon scattering, with one isotope of each element and in grains, but is held at 0.23 W/(m K).", "By the fitted force constants, the lowest optical mode at Γ is 59 cm⁻¹, moving the atoms mostly perpendicular to c, with 95% of its kinetic energy on Bi; and the lowest mode of the waves that double the cell, at Z, is 24 cm⁻¹, moving the atoms mostly perpendicular to c, with 66% of its kinetic energy on Bi and 25% on Tm. Under 40 cm⁻¹ the fit can be off by tens of cm⁻¹, and can hide a weak instability.", "A separate calculation of its harmonic spectrum, by frozen waves, found no imaginary mode at its own wavevectors.", "The remaining notes are on the crystal's structure and ground state.", "The ground state's band edges weren't searched for again with spin–orbit coupling, so its gap with that may be too wide."]}, "run_times": {"this_property": ["Drawing of randomly displaced supercells: 1 s on 4 vCPUs (AMD EPYC).", "Our DFT code, r²SCAN single point, 80 runs: from 14 s (24 atoms, 12 k-points) to 38 s (40 atoms, 10 k-points) on 4 vCPUs (AMD EPYC), summing to 35 min.", "Our DFT code, r²SCAN single point, 14 runs: from 12 s (32 atoms, 18 k-points) to 29 s (40 atoms, 3×3×3 k-mesh) on 16 vCPUs (AMD EPYC), summing to 3.9 min.", "Our DFT code, r²SCAN DFPT permittivity and Born charges with their ground state (8 atoms, 100 k-points, 400-point k-mesh for the field's response in a reduced basis, 1,176-point k-mesh for the sum of the electric susceptibility): 2.0 min on 4 vCPUs (AMD EPYC).", "phono3py and FourPhonon, phonon Boltzmann transport with three-phonon scattering and randomly sampled four-phonon processes, after a fit of force constants to given forces (8 atoms, 1,125 three-phonon q-points): 2.0 min on 16 vCPUs (Intel Xeon).", "Together these used 4.0 vCPU-hours."]}}